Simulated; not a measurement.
{"formula": "Y3Mg4Ni4", "space_group": "Immm", "property": "electric field gradients and quadrupole couplings", "method": {"name": "r²SCAN", "program": "our DFT code", "known_error": "In our tests on 74 crystals, 83 quadrupole couplings of various elements lay typically 10% from the measured ones, and within 25% four times in five, though small ones can be far off."}, "notes": ["The gradients are for atoms at rest. Vzz is the tensor's principal value of largest size. A coupling is the size of eQVzz/h, for the isotope's tabulated quadrupole moment Q (Stone, IAEA, INDC(NDS)-0833, 2021). A site's number counts its element's sites in the structure's order."], "caution": "Some of these results are doubtful; see the notes after them.", "structure": {"cell": {"a": 3.891, "b": 7.836, "c": 13.972}, "sites": [["Y", "2a", 0, 0, 0], ["Y", "4j", 0.5, 0, 0.3821], ["Mg", "8l", 0, 0.3095, 0.3291], ["Ni", "4h", 0, 0.1662, 0.5], ["Ni", "4i", 0, 0, 0.2325]], "relaxed_in": "r²SCAN", "starting_structure": "a calculated one from the Alexandria database"}, "values": {"sites": {"Y1": {"Vzz_1e21_V_per_m2": -2.57, "asymmetry": 0.35}, "Y2": {"Vzz_1e21_V_per_m2": -7.47, "asymmetry": 0.82}, "Mg": {"Vzz_1e21_V_per_m2": -0.89, "asymmetry": 0.43, "Vzz_axis": "at 49° to its shortest bond (to Ni)", "isotope": "25Mg", "quadrupole_coupling_size_MHz": 4.26, "highest_NQR_line_MHz": 1.24}, "Ni1": {"Vzz_1e21_V_per_m2": -4.38, "asymmetry": 0.36, "isotope": "61Ni", "quadrupole_coupling_size_MHz": 17.2, "highest_NQR_line_MHz": 8.76}, "Ni2": {"Vzz_1e21_V_per_m2": -1.69, "asymmetry": 0.55, "isotope": "61Ni", "quadrupole_coupling_size_MHz": 6.64, "highest_NQR_line_MHz": 3.48}}}, "ground_state": {"method": "r²SCAN", "program": "our DFT code", "energy_above_hull_meV_per_atom": 85, "magnetic_order": "none"}, "notes_on_the_results": {"notes": ["The gradient at Ni1 and Ni2 is less sure than the known error says. In our repeats of gradients over 0.3 × 10²¹ V/m² that passed our other checks, our DFT code's and VASP's sizes differed by over a quarter at 17 of 48 sites of Ni and 12 of 44 of Ir, against 4% of all others.", "At Y1, Y2, Ni1 and Ni2, a coarser mesh of k-points may change the gradient by up to a quarter, or by 0.04 × 10²¹ V/m² where it is small.", "Where the asymmetry is near 1, Vzz's sign and axis say little."]}, "run_times": {"this_property": ["Our DFT code, r²SCAN single point with electric field gradients, 2 runs (11 atoms): 13 s (540 k-points) and 21 s (1,024 k-points) on 16 vCPUs (AMD EPYC)."]}}